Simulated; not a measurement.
{"formula": "NaGa2I3", "space_group": "I4/mmm", "property": "orbital make-up of the electronic states", "method": {"name": "r²SCAN+rVV10, with Löwdin's projections of the states", "program": "our DFT code", "known_error": "In our tests on 61 crystals, our DFT code and VASP agreed within 0.05 eV on a centre and 1 point on a share nine times in ten, but another choice of orbitals often changes a share by 10 to 60% of itself, and typically moves a centre by 0.1 eV, or by 0.3 for an early metal's d and 0.7 for a metal's p."}, "notes": ["Our DFT code projects the states on free atoms' orbitals, made orthogonal by Löwdin's method, and our own script averages over energy, so counts and shares are approximate.", "A shell's centre is the mean energy of the middle 80% of its filled states, over all its element's atoms, and its marks are the means around their 10% and 90% points. Its count includes its share of the bonds, so a formally empty shell has one too.", "Energies are from the valence-band top, and states are counted down to −17 eV. A shell may have gaps between its marks, so its centre is a mean and needn't be a level. Weight in a distant band can pull a mark far out, and the centre too.", "The shares of the highest filled and the lowest empty state are means over any states that are degenerate with them. Those within 0.3 eV can differ, since a flatter band nearby can outweigh that state.", "The rest of the states lies in shells that aren't named, such as most elements' outer s, or in no orbital, as between the atoms. Most metals' empty p shells aren't projected on, so their neighbours' counts and shares take in part of that weight.", "These states are calculated without spin–orbit coupling, which would split I 5p.", "The remaining notes are on the crystal's structure and ground state.", "The gap of a halide in r²SCAN+rVV10 is typically 25 to 35% too narrow, by our tests."], "values": {"filled_shells": {"Ga 4s": {"electrons_per_atom": 1.9, "centre_eV": -3.98, "lower_mark_eV": -5.9, "upper_mark_eV": -0.7}, "Ga 4p": {"electrons_per_atom": 1.1, "centre_eV": null, "lower_mark_eV": null, "upper_mark_eV": -1.6}, "I 5p": {"electrons_per_atom": 5.3, "centre_eV": -2.7, "lower_mark_eV": -4.5, "upper_mark_eV": -1.4}}, "shares_within_0.3_eV_of_the_valence_band_top_percent": {"I 5p": 51, "Ga 4s": 41, "Ga 4p": 6, "the rest": 2}, "shares_within_0.3_eV_of_the_conduction_band_bottom_percent": {"Ga 4p": 79, "I 5p": 3, "Ga 4s": 1, "the rest": 16}, "shares_of_the_highest_filled_state_percent": {"I 5p": 53, "Ga 4s": 43, "Ga 4p": 2, "the rest": 2}, "shares_of_the_lowest_empty_state_percent": {"Ga 4p": 80, "I 5p": 2, "the rest": 18}}, "structure": {"cell": {"a": 4.578, "c": 19.449}, "sites": [["Na", "2a", 0, 0, 0], ["Ga", "4e", 0, 0, 0.3342], ["I", "2b", 0, 0, 0.5], ["I", "4e", 0, 0, 0.1634]], "relaxed_in": "r²SCAN+rVV10", "starting_structure": "a calculated one from the Alexandria database"}, "ground_state": {"method": "r²SCAN+rVV10", "program": "our DFT code", "energy_above_hull_meV_per_atom": 96, "magnetic_order": "none"}, "notes_on_the_results": {"notes": ["Part of Ga 4p lies far down, among the s bands, which pull its lower mark down to −12.9 eV, and can pull its centre too, which comes out at −4.29 eV, so neither is given as a value."]}, "run_times": {"this_property": ["Our DFT code, r²SCAN+rVV10 single point with density of states (6 atoms, 6×6×6 k-mesh, 13×13×13 k-mesh for the density of states): 19 s on 16 vCPUs (Intel Xeon)."]}}